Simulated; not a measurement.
{"material": "amorphous Lu₀.₉Ca₀.₁O₁.₄₅ on 4H-SiC", "family": "amorphous insulators on GaN and silicon carbide", "design": {"channel": "4H-SiC", "host": "Lu", "guest": "Ca", "share": 0.1, "nitrogen": 0}, "what": "one periodic stack of partly crystallised Lu₀.₉Ca₀.₁O₁.₄₅ and 4H-SiC(0001), with two interfaces", "formula": "Ca4Lu34C120H24O67Si120", "method": "Quenched from the melt with the learned potential PET-MAD, and partly relaxed in r²SCAN with the channel's inner planes held. The barriers use this stack's line-up, HSE06 edges for the channel, and dielectric-dependent PBE0 edges for the vibrating glass. The channel is two mirrored halves, whose backs are capped with hydrogen and face each other across a gap.", "check_against_measurements": {"summary": "Barriers for holes were compared with 18 photoemission values from three groups, mostly of simple oxides on GaN. A change of insulator within one group's values was 0.63 eV off, against 1.03 eV for predicting no change, but among the metal oxides alone it was hardly better than predicting no change. Barriers for electrons failed the same check (1.6 eV off, no better than no change), and oxynitrides, the interface's own dipole and the other properties are unchecked.", "properties": {"barrier for holes": {"bar": "missed, with an error in a change of 0.63 eV, where 0.5 was allowed and predicting no change gives 1.03", "least_change_taken_as_resolved": "0.65 eV"}}, "failed": {"barrier for electrons": "an error in a change of 1.63 eV, against a bar of 0.50 and 1.60 for predicting no change"}}, "known_limit": "Against 12 measured cases on GaN and SiC, ten of this method's conduction edges were within about 0.8 eV, as often high as low. MgO's was about 3 eV too low, and that of an oxide of Al and Ti 1.5 eV too high. So a change in the barrier for electrons between insulators was no better than predicting none.", "caveats": ["By our own rule, a cell is partly crystallised if its cations' strongest Bragg peak is over half a perfect crystal's. Glassy ones have 0.15 to 0.4 of it, and some lie between.", "The hybrid's gaps of these glasses can miss those of real films by about 2 eV either way. Silica's is 9.9 eV against a measured 8.9 (Afanas'ev and Stesmans, 2000), and MgO's barriers on GaN are 2.3 eV for holes and 0.1 for electrons, against a measured 1.2 and 2.8 (Supardan and colleagues, 2019)."], "quench_ps": 13.8, "partly_crystallised": true, "strongest_bragg_peak_of_the_cations": 0.76, "barriers_ev": {"electrons": -0.142, "holes": 2.541}, "r2scan_gap_at_one_k_point_ev": 2.039, "largest_force_left_ev_angstrom": 0.19, "structure_from_learned_potential": {"lattice_angstrom": [[9.228, 5.328, 0.0], [-9.228, 5.328, 0.0], [0.0, 0.0, 44.765]], "sites_fractional": [["Si", 0.0004, 0.502, 0.6126], ["Si", 0.1681, 0.832, 0.6114], ["Si", 0.0014, 0.0014, 0.6126], ["Si", 0.1665, 0.3365, 0.6137], ["Si", 0.3306, 0.6668, 0.611], ["Si", 0.3333, 0.1679, 0.6118], ["Si", 0.5008, 0.5036, 0.6124], ["Si", 0.6619, 0.8378, 0.6124], ["Si", 0.5006, 0.0052, 0.6127], ["Si", 0.6671, 0.3382, 0.6131], ["Si", 0.8325, 0.6732, 0.6118], ["Si", 0.8339, 0.1698, 0.6122], ["C", 0.1647, 0.6657, 0.5973], ["C", 0.3336, 0.0018, 0.598], ["C", 0.1666, 0.1695, 0.5988], ["C", 0.3332, 0.5005, 0.5984], ["C", 0.4971, 0.8368, 0.5979], ["C", 0.5005, 0.3358, 0.5986], ["C", 0.6652, 0.6713, 0.5981], ["C", 0.8335, 0.0015, 0.599], ["C", 0.6673, 0.1713, 0.5986], ["C", 0.8333, 0.5038, 0.5991], ["C", 0.0015, 0.8359, 0.5981], ["C", 0.0007, 0.3358, 0.5985], ["Si", 0.166, 0.6662, 0.5556], ["Si", 0.3335, 0.0002, 0.5559], ["Si", 0.1665, 0.1673, 0.5563], ["Si", 0.3331, 0.4996, 0.5561], ["Si", 0.4995, 0.8341, 0.5559], ["Si", 0.5002, 0.3337, 0.5561], ["Si", 0.6662, 0.6675, 0.556], ["Si", 0.8334, 0.0001, 0.5563], ["Si", 0.6666, 0.1676, 0.5562], ["Si", 0.8332, 0.5004, 0.5563], ["Si", 0.0002, 0.8339, 0.5559], ["Si", 0.0003, 0.3339, 0.5562], ["C", 0.1667, 0.5, 0.542], ["C", 0.3333, 0.8333, 0.542], ["C", 0.1667, 1.0, 0.542], ["C", 0.3333, 0.3333, 0.542], ["C", 0.5, 0.6667, 0.542], ["C", 0.5, 0.1667, 0.542], ["C", 0.6667, 0.5, 0.542], ["C", 0.8333, 0.8333, 0.542], ["C", 0.6667, 1.0, 0.542], ["C", 0.8333, 0.3333, 0.542], ["C", 0.0, 0.6667, 0.542], ["C", 0.0, 0.1667, 0.542], ["Si", 0.1667, 0.5, 0.4997], ["Si", 0.3333, 0.8333, 0.4997], ["Si", 0.1667, 1.0, 0.4997], ["Si", 0.3333, 0.3333, 0.4997], ["Si", 0.5, 0.6667, 0.4997], ["Si", 0.5, 0.1667, 0.4997], ["Si", 0.6667, 0.5, 0.4997], ["Si", 0.8333, 0.8333, 0.4997], ["Si", 0.6667, 1.0, 0.4997], ["Si", 0.8333, 0.3333, 0.4997], ["Si", 0.0, 0.6667, 0.4997], ["Si", 0.0, 0.1667, 0.4997], ["C", 0.1667, 0.6667, 0.4856], ["C", 0.3333, 0.0, 0.4856], ["C", 0.1667, 0.1667, 0.4856], ["C", 0.3333, 0.5, 0.4856], ["C", 0.5, 0.8333, 0.4856], ["C", 0.5, 0.3333, 0.4856], ["C", 0.6667, 0.6667, 0.4856], ["C", 0.8333, 0.0, 0.4856], ["C", 0.6667, 0.1667, 0.4856], ["C", 0.8333, 0.5, 0.4856], ["C", 0.0, 0.8333, 0.4856], ["C", 0.0, 0.3333, 0.4856], ["Si", 0.1667, 0.6667, 0.4434], ["Si", 0.3333, 0.0, 0.4434], ["Si", 0.1667, 0.1667, 0.4434], ["Si", 0.3333, 0.5, 0.4434], ["Si", 0.5, 0.8333, 0.4434], ["Si", 0.5, 0.3333, 0.4434], ["Si", 0.6667, 0.6667, 0.4434], ["Si", 0.8333, 0.0, 0.4434], ["Si", 0.6667, 0.1667, 0.4434], ["Si", 0.8333, 0.5, 0.4434], ["Si", 0.0, 0.8333, 0.4434], ["Si", 0.0, 0.3333, 0.4434], ["C", 1.0, 0.5, 0.4295], ["C", 0.1667, 0.8333, 0.4295], ["C", 0.0, 0.0, 0.4295], ["C", 0.1667, 0.3333, 0.4295], ["C", 0.3333, 0.6667, 0.4295], ["C", 0.3333, 0.1667, 0.4295], ["C", 0.5, 0.5, 0.4295], ["C", 0.6667, 0.8333, 0.4295], ["C", 0.5, 1.0, 0.4295], ["C", 0.6667, 0.3333, 0.4295], ["C", 0.8333, 0.6667, 0.4295], ["C", 0.8333, 0.1667, 0.4295], ["Si", 1.0, 0.5, 0.3872], ["Si", 0.1667, 0.8333, 0.3872], ["Si", 0.0, 0.0, 0.3872], ["Si", 0.1667, 0.3333, 0.3872], ["Si", 0.3333, 0.6667, 0.3872], ["Si", 0.3333, 0.1667, 0.3872], ["Si", 0.5, 0.5, 0.3872], ["Si", 0.6667, 0.8333, 0.3872], ["Si", 0.5, 1.0, 0.3872], ["Si", 0.6667, 0.3333, 0.3872], ["Si", 0.8333, 0.6667, 0.3872], ["Si", 0.8333, 0.1667, 0.3872], ["C", 0.1667, 0.6667, 0.3731], ["C", 0.3333, 0.0, 0.3731], ["C", 0.1667, 0.1667, 0.3731], ["C", 0.3333, 0.5, 0.3731], ["C", 0.5, 0.8333, 0.3731], ["C", 0.5, 0.3333, 0.3731], ["C", 0.6667, 0.6667, 0.3731], ["C", 0.8333, 0.0, 0.3731], ["C", 0.6667, 0.1667, 0.3731], ["C", 0.8333, 0.5, 0.3731], ["C", 0.0, 0.8333, 0.3731], ["C", 0.0, 0.3333, 0.3731], ["H", 0.1667, 0.6667, 0.3492], ["H", 0.3333, 0.0, 0.3492], ["H", 0.1667, 0.1667, 0.3492], ["H", 0.3333, 0.5, 0.3492], ["H", 0.5, 0.8333, 0.3492], ["H", 0.5, 0.3333, 0.3492], ["H", 0.6667, 0.6667, 0.3492], ["H", 0.8333, 0.0, 0.3492], ["H", 0.6667, 0.1667, 0.3492], ["H", 0.8333, 0.5, 0.3492], ["H", 0.0, 0.8333, 0.3492], ["H", 0.0, 0.3333, 0.3492], ["Si", 0.0017, 0.5002, 1.0], ["Si", 0.174, 0.8315, 0.0004], ["Si", 0.0014, 0.997, 1.0], ["Si", 0.167, 0.3315, 0.9999], ["Si", 0.33, 0.6636, 0.9989], ["Si", 0.3328, 0.1602, 0.9997], ["Si", 0.5006, 0.5007, 0.9985], ["Si", 0.6654, 0.837, 0.9999], ["Si", 0.5059, 0.0075, 0.0005], ["Si", 0.6706, 0.3379, 0.9993], ["Si", 0.8294, 0.6708, 1.0], ["Si", 0.8351, 0.1646, 0.0006], ["C", 0.1665, 0.6637, 0.0146], ["C", 0.336, 0.9998, 0.0149], ["C", 0.1675, 0.1654, 0.0137], ["C", 0.3338, 0.4989, 0.0133], ["C", 0.4974, 0.834, 0.0134], ["C", 0.5, 0.3326, 0.0127], ["C", 0.6633, 0.6678, 0.014], ["C", 0.8353, 0.9988, 0.0144], ["C", 0.672, 0.172, 0.0145], ["C", 0.8355, 0.5044, 0.0134], ["C", 0.003, 0.8319, 0.0135], ["C", 0.0015, 0.3333, 0.0138], ["Si", 0.1666, 0.6661, 0.0564], ["Si", 0.3338, 0.0001, 0.0565], ["Si", 0.1668, 0.1665, 0.0561], ["Si", 0.3337, 0.5, 0.0558], ["Si", 0.4991, 0.8332, 0.0558], ["Si", 0.4999, 0.3332, 0.0556], ["Si", 0.6656, 0.6667, 0.0561], ["Si", 0.8336, 0.9996, 0.0563], ["Si", 0.6676, 0.1678, 0.0563], ["Si", 0.8338, 0.5009, 0.0559], ["Si", 0.0005, 0.8329, 0.056], ["Si", 0.0004, 0.3335, 0.0562], ["C", 0.1667, 0.5, 0.0702], ["C", 0.3333, 0.8333, 0.0702], ["C", 0.1667, 1.0, 0.0702], ["C", 0.3333, 0.3333, 0.0702], ["C", 0.5, 0.6667, 0.0702], ["C", 0.5, 0.1667, 0.0702], ["C", 0.6667, 0.5, 0.0702], ["C", 0.8333, 0.8333, 0.0702], ["C", 0.6667, 1.0, 0.0702], ["C", 0.8333, 0.3333, 0.0702], ["C", 0.0, 0.6667, 0.0702], ["C", 0.0, 0.1667, 0.0702], ["Si", 0.1667, 0.5, 0.1125], ["Si", 0.3333, 0.8333, 0.1125], ["Si", 0.1667, 1.0, 0.1125], ["Si", 0.3333, 0.3333, 0.1125], ["Si", 0.5, 0.6667, 0.1125], ["Si", 0.5, 0.1667, 0.1125], ["Si", 0.6667, 0.5, 0.1125], ["Si", 0.8333, 0.8333, 0.1125], ["Si", 0.6667, 1.0, 0.1125], ["Si", 0.8333, 0.3333, 0.1125], ["Si", 0.0, 0.6667, 0.1125], ["Si", 0.0, 0.1667, 0.1125], ["C", 0.1667, 0.6667, 0.1266], ["C", 0.3333, 0.0, 0.1266], ["C", 0.1667, 0.1667, 0.1266], ["C", 0.3333, 0.5, 0.1266], ["C", 0.5, 0.8333, 0.1266], ["C", 0.5, 0.3333, 0.1266], ["C", 0.6667, 0.6667, 0.1266], ["C", 0.8333, 0.0, 0.1266], ["C", 0.6667, 0.1667, 0.1266], ["C", 0.8333, 0.5, 0.1266], ["C", 0.0, 0.8333, 0.1266], ["C", 0.0, 0.3333, 0.1266], ["Si", 0.1667, 0.6667, 0.1688], ["Si", 0.3333, 0.0, 0.1688], ["Si", 0.1667, 0.1667, 0.1688], ["Si", 0.3333, 0.5, 0.1688], ["Si", 0.5, 0.8333, 0.1688], ["Si", 0.5, 0.3333, 0.1688], ["Si", 0.6667, 0.6667, 0.1688], ["Si", 0.8333, 0.0, 0.1688], ["Si", 0.6667, 0.1667, 0.1688], ["Si", 0.8333, 0.5, 0.1688], ["Si", 0.0, 0.8333, 0.1688], ["Si", 0.0, 0.3333, 0.1688], ["C", 1.0, 0.5, 0.1827], ["C", 0.1667, 0.8333, 0.1827], ["C", 0.0, 0.0, 0.1827], ["C", 0.1667, 0.3333, 0.1827], ["C", 0.3333, 0.6667, 0.1827], ["C", 0.3333, 0.1667, 0.1827], ["C", 0.5, 0.5, 0.1827], ["C", 0.6667, 0.8333, 0.1827], ["C", 0.5, 1.0, 0.1827], ["C", 0.6667, 0.3333, 0.1827], ["C", 0.8333, 0.6667, 0.1827], ["C", 0.8333, 0.1667, 0.1827], ["Si", 1.0, 0.5, 0.225], ["Si", 0.1667, 0.8333, 0.225], ["Si", 0.0, 0.0, 0.225], ["Si", 0.1667, 0.3333, 0.225], ["Si", 0.3333, 0.6667, 0.225], ["Si", 0.3333, 0.1667, 0.225], ["Si", 0.5, 0.5, 0.225], ["Si", 0.6667, 0.8333, 0.225], ["Si", 0.5, 1.0, 0.225], ["Si", 0.6667, 0.3333, 0.225], ["Si", 0.8333, 0.6667, 0.225], ["Si", 0.8333, 0.1667, 0.225], ["C", 0.1667, 0.6667, 0.2391], ["C", 0.3333, 0.0, 0.2391], ["C", 0.1667, 0.1667, 0.2391], ["C", 0.3333, 0.5, 0.2391], ["C", 0.5, 0.8333, 0.2391], ["C", 0.5, 0.3333, 0.2391], ["C", 0.6667, 0.6667, 0.2391], ["C", 0.8333, 0.0, 0.2391], ["C", 0.6667, 0.1667, 0.2391], ["C", 0.8333, 0.5, 0.2391], ["C", 0.0, 0.8333, 0.2391], ["C", 0.0, 0.3333, 0.2391], ["H", 0.1667, 0.6667, 0.263], ["H", 0.3333, 0.0, 0.263], ["H", 0.1667, 0.1667, 0.263], ["H", 0.3333, 0.5, 0.263], ["H", 0.5, 0.8333, 0.263], ["H", 0.5, 0.3333, 0.263], ["H", 0.6667, 0.6667, 0.263], ["H", 0.8333, 0.0, 0.263], ["H", 0.6667, 0.1667, 0.263], ["H", 0.8333, 0.5, 0.263], ["H", 0.0, 0.8333, 0.263], ["H", 0.0, 0.3333, 0.263], ["O", 0.0058, 0.9892, 0.9634], ["O", 0.3052, 0.901, 0.8938], ["Lu", 0.1133, 0.7028, 0.7378], ["O", 0.2901, 0.1407, 0.7098], ["O", 0.4052, 0.6213, 0.7966], ["O", 0.2807, 0.4122, 0.9029], ["Lu", 0.7262, 0.0081, 0.7384], ["O", 0.0037, 0.498, 0.9628], ["Lu", 0.1462, 0.9449, 0.9328], ["O", 0.1741, 0.8277, 0.6477], ["O", 0.5567, 0.0026, 0.7098], ["O", 0.4594, 0.7106, 0.9131], ["O", 0.5469, 0.8149, 0.8536], ["Lu", 0.4301, 0.0736, 0.7346], ["O", 0.13, 0.3158, 0.7812], ["O", 0.7753, 0.8691, 0.7118], ["O", 0.5084, 0.0139, 0.6495], ["Lu", 0.1624, 0.9744, 0.6747], ["O", 0.8464, 0.1961, 0.7114], ["O", 0.9434, 0.2724, 0.9122], ["O", 0.3132, 0.6535, 0.9627], ["O", 0.804, 0.878, 0.9039], ["O", 0.6857, 0.3537, 0.9629], ["Lu", 0.9871, 0.3462, 0.7456], ["Lu", 0.5145, 0.9945, 0.8667], ["O", 0.5254, 0.2179, 0.7703], ["O", 0.4629, 0.6414, 0.7003], ["O", 0.9365, 0.4269, 0.8217], ["O", 0.2743, 0.7228, 0.709], ["O", 0.8702, 0.6721, 0.8543], ["Lu", 0.9253, 0.0717, 0.929], ["O", 0.6054, 0.0263, 0.9084], ["Lu", 0.6368, 0.7017, 0.9313], ["Lu", 0.1009, 0.7285, 0.8719], ["Lu", 0.9116, 0.3253, 0.8667], ["O", 0.3211, 0.1422, 0.9631], ["O", 0.9879, 0.5003, 0.712], ["Lu", 0.1691, 0.4997, 0.8094], ["O", 0.0129, 0.0038, 0.6497], ["Ca", 0.9868, 0.1593, 0.6796], ["Lu", 0.6855, 0.1808, 0.6796], ["O", 0.156, 0.7643, 0.8244], ["O", 0.2814, 0.4277, 0.8397], ["O", 0.8591, 0.6299, 0.759], ["Lu", 0.2172, 0.2372, 0.7449], ["Lu", 0.1456, 0.473, 0.9285], ["Lu", 0.385, 0.6245, 0.746], ["Lu", 0.3252, 0.311, 0.9374], ["O", 0.1616, 0.3415, 0.6504], ["Lu", 0.2721, 0.9682, 0.8045], ["O", 0.9604, 0.1746, 0.8471], ["O", 0.0032, 0.5054, 0.6496], ["O", 0.6431, 0.8395, 0.6488], ["Ca", 0.9091, 0.6182, 0.8079], ["O", 0.1675, 0.3288, 0.9626], ["O", 0.9972, 0.0495, 0.7536], ["O", 0.199, 0.8334, 0.9644], ["O", 0.6632, 0.8484, 0.9637], ["Lu", 0.9103, 0.8344, 0.7388], ["O", 0.1438, 0.121, 0.9111], ["O", 0.5866, 0.2693, 0.7107], ["O", 0.8054, 0.1668, 0.7765], ["O", 0.4976, 0.4992, 0.9613], ["O", 0.837, 0.1563, 0.9643], ["Lu", 0.4132, 0.8569, 0.9343], ["O", 0.1536, 0.5658, 0.7644], ["Lu", 0.6774, 0.2345, 0.8062], ["O", 0.8333, 0.1717, 0.6485], ["O", 0.5937, 0.5839, 0.8772], ["Lu", 0.5606, 0.8411, 0.805], ["Lu", 0.662, 0.696, 0.6789], ["O", 0.6906, 0.5383, 0.7026], ["Lu", 0.4784, 0.3333, 0.6785], ["O", 0.3339, 0.1644, 0.6487], ["Ca", 0.1739, 0.2178, 0.8643], ["Lu", 0.4553, 0.8243, 0.6784], ["Lu", 0.3923, 0.5923, 0.8731], ["Lu", 0.6389, 0.437, 0.7458], ["O", 0.4366, 0.4341, 0.7525], ["O", 0.0082, 0.7441, 0.9124], ["O", 0.6661, 0.3438, 0.6509], ["Lu", 0.6917, 0.4602, 0.863], ["O", 0.8284, 0.6839, 0.6482], ["O", 0.6757, 0.2249, 0.8548], ["O", 0.2296, 0.9189, 0.7587], ["O", 0.3191, 0.6608, 0.6473], ["O", 0.6509, 0.4305, 0.815], ["Ca", 0.4251, 0.4163, 0.8047], ["Lu", 0.9732, 0.1009, 0.803], ["O", 0.8087, 0.6748, 0.9636], ["O", 0.154, 0.3515, 0.7164], ["Lu", 0.1741, 0.513, 0.6807], ["O", 0.7816, 0.8843, 0.8127], ["O", 0.1807, 0.099, 0.8171], ["Lu", 0.8759, 0.5591, 0.9373], ["O", 0.7798, 0.4104, 0.9017], ["O", 0.0191, 0.7929, 0.7042], ["O", 0.5226, 0.0319, 0.9645], ["Lu", 0.8888, 0.5751, 0.6799], ["O", 0.5087, 0.5047, 0.649], ["Lu", 0.7566, 0.8019, 0.8598], ["O", 0.4905, 0.0054, 0.8159], ["O", 0.1245, 0.5481, 0.8823], ["O", 0.5368, 0.8405, 0.758], ["Lu", 0.7163, 0.2103, 0.9339]]}, "structure_after_r2scan": {"lattice_angstrom": [[9.228, 5.328, 0.0], [-9.228, 5.328, 0.0], [0.0, 0.0, 44.765]], "sites_fractional": [["Si", 0.9996, 0.4984, 0.6127], ["Si", 0.163, 0.827, 0.612], ["Si", 0.0011, 0.9988, 0.6122], ["Si", 0.1658, 0.3334, 0.6135], ["Si", 0.3303, 0.6647, 0.6112], ["Si", 0.3318, 0.1657, 0.6111], ["Si", 0.5011, 0.5025, 0.6124], ["Si", 0.6623, 0.8359, 0.6118], ["Si", 0.4997, 0.0022, 0.6132], ["Si", 0.6648, 0.334, 0.6125], ["Si", 0.8316, 0.6684, 0.6111], ["Si", 0.8334, 0.1674, 0.6119], ["C", 0.1641, 0.6637, 0.5976], ["C", 0.3312, 0.9977, 0.5989], ["C", 0.1658, 0.1673, 0.5984], ["C", 0.3329, 0.4989, 0.5986], ["C", 0.4964, 0.8346, 0.5981], ["C", 0.499, 0.3339, 0.5983], ["C", 0.6654, 0.6692, 0.598], ["C", 0.8336, 1.0, 0.5988], ["C", 0.6659, 0.1677, 0.5985], ["C", 0.8325, 0.4999, 0.5989], ["C", 0.9998, 0.8329, 0.5978], ["C", 0.0001, 0.3334, 0.5984], ["Si", 0.1659, 0.6659, 0.5558], ["Si", 0.3329, 0.9991, 0.5562], ["Si", 0.1663, 0.167, 0.5561], ["Si", 0.3331, 0.4994, 0.5562], ["Si", 0.4992, 0.8337, 0.556], ["Si", 0.4999, 0.3335, 0.556], ["Si", 0.6662, 0.6672, 0.5559], ["Si", 0.8336, 0.9998, 0.5562], ["Si", 0.6663, 0.1668, 0.5562], ["Si", 0.8333, 0.4996, 0.5562], ["Si", 0.0001, 0.8334, 0.5558], ["Si", 0.0003, 0.3335, 0.5562], ["C", 0.1667, 0.5, 0.542], ["C", 0.3333, 0.8333, 0.542], ["C", 0.1667, 1.0, 0.542], ["C", 0.3333, 0.3333, 0.542], ["C", 0.5, 0.6667, 0.542], ["C", 0.5, 0.1667, 0.542], ["C", 0.6667, 0.5, 0.542], ["C", 0.8333, 0.8333, 0.542], ["C", 0.6667, 1.0, 0.542], ["C", 0.8333, 0.3333, 0.542], ["C", 0.0, 0.6667, 0.542], ["C", 0.0, 0.1667, 0.542], ["Si", 0.1667, 0.5, 0.4997], ["Si", 0.3333, 0.8333, 0.4997], ["Si", 0.1667, 1.0, 0.4997], ["Si", 0.3333, 0.3333, 0.4997], ["Si", 0.5, 0.6667, 0.4997], ["Si", 0.5, 0.1667, 0.4997], ["Si", 0.6667, 0.5, 0.4997], ["Si", 0.8333, 0.8333, 0.4997], ["Si", 0.6667, 1.0, 0.4997], ["Si", 0.8333, 0.3333, 0.4997], ["Si", 0.0, 0.6667, 0.4997], ["Si", 0.0, 0.1667, 0.4997], ["C", 0.1667, 0.6667, 0.4856], ["C", 0.3333, 0.0, 0.4856], ["C", 0.1667, 0.1667, 0.4856], ["C", 0.3333, 0.5, 0.4856], ["C", 0.5, 0.8333, 0.4856], ["C", 0.5, 0.3333, 0.4856], ["C", 0.6667, 0.6667, 0.4856], ["C", 0.8333, 0.0, 0.4856], ["C", 0.6667, 0.1667, 0.4856], ["C", 0.8333, 0.5, 0.4856], ["C", 0.0, 0.8333, 0.4856], ["C", 0.0, 0.3333, 0.4856], ["Si", 0.1667, 0.6667, 0.4434], ["Si", 0.3333, 0.0, 0.4434], ["Si", 0.1667, 0.1667, 0.4434], ["Si", 0.3333, 0.5, 0.4434], ["Si", 0.5, 0.8333, 0.4434], ["Si", 0.5, 0.3333, 0.4434], ["Si", 0.6667, 0.6667, 0.4434], ["Si", 0.8333, 0.0, 0.4434], ["Si", 0.6667, 0.1667, 0.4434], ["Si", 0.8333, 0.5, 0.4434], ["Si", 0.0, 0.8333, 0.4434], ["Si", 0.0, 0.3333, 0.4434], ["C", 1.0, 0.5, 0.4295], ["C", 0.1667, 0.8333, 0.4295], ["C", 0.0, 0.0, 0.4295], ["C", 0.1667, 0.3333, 0.4295], ["C", 0.3333, 0.6667, 0.4295], ["C", 0.3333, 0.1667, 0.4295], ["C", 0.5, 0.5, 0.4295], ["C", 0.6667, 0.8333, 0.4295], ["C", 0.5, 1.0, 0.4295], ["C", 0.6667, 0.3333, 0.4295], ["C", 0.8333, 0.6667, 0.4295], ["C", 0.8333, 0.1667, 0.4295], ["Si", 1.0, 0.5, 0.3872], ["Si", 0.1667, 0.8333, 0.3872], ["Si", 0.0, 0.0, 0.3872], ["Si", 0.1667, 0.3333, 0.3872], ["Si", 0.3333, 0.6667, 0.3872], ["Si", 0.3333, 0.1667, 0.3872], ["Si", 0.5, 0.5, 0.3872], ["Si", 0.6667, 0.8333, 0.3872], ["Si", 0.5, 1.0, 0.3872], ["Si", 0.6667, 0.3333, 0.3872], ["Si", 0.8333, 0.6667, 0.3872], ["Si", 0.8333, 0.1667, 0.3872], ["C", 0.1667, 0.6667, 0.3731], ["C", 0.3333, 0.0, 0.3731], ["C", 0.1667, 0.1667, 0.3731], ["C", 0.3333, 0.5, 0.3731], ["C", 0.5, 0.8333, 0.3731], ["C", 0.5, 0.3333, 0.3731], ["C", 0.6667, 0.6667, 0.3731], ["C", 0.8333, 0.0, 0.3731], ["C", 0.6667, 0.1667, 0.3731], ["C", 0.8333, 0.5, 0.3731], ["C", 0.0, 0.8333, 0.3731], ["C", 0.0, 0.3333, 0.3731], ["H", 0.1667, 0.6667, 0.3492], ["H", 0.3333, 0.0, 0.3492], ["H", 0.1667, 0.1667, 0.3492], ["H", 0.3333, 0.5, 0.3492], ["H", 0.5, 0.8333, 0.3492], ["H", 0.5, 0.3333, 0.3492], ["H", 0.6667, 0.6667, 0.3492], ["H", 0.8333, 0.0, 0.3492], ["H", 0.6667, 0.1667, 0.3492], ["H", 0.8333, 0.5, 0.3492], ["H", 0.0, 0.8333, 0.3492], ["H", 0.0, 0.3333, 0.3492], ["Si", 0.003, 0.4986, 1.0], ["Si", 0.176, 0.8317, 0.0005], ["Si", 0.9981, 0.9984, 0.0011], ["Si", 0.1675, 0.3316, 0.0002], ["Si", 0.3303, 0.6631, 0.9988], ["Si", 0.3297, 0.1569, 0.0004], ["Si", 0.4999, 0.4981, 0.9987], ["Si", 0.6647, 0.836, 0.9996], ["Si", 0.5055, 0.0076, 1.0], ["Si", 0.6699, 0.337, 0.9995], ["Si", 0.8322, 0.671, 0.9998], ["Si", 0.8352, 0.1647, 0.001], ["C", 0.1668, 0.663, 0.0145], ["C", 0.3368, 0.999, 0.0152], ["C", 0.1664, 0.1652, 0.0141], ["C", 0.3345, 0.499, 0.0133], ["C", 0.4976, 0.8339, 0.013], ["C", 0.4986, 0.3305, 0.0127], ["C", 0.6645, 0.667, 0.0134], ["C", 0.8323, 0.9979, 0.0148], ["C", 0.6714, 0.1712, 0.0143], ["C", 0.8364, 0.504, 0.0132], ["C", 0.004, 0.8332, 0.0133], ["C", 0.0019, 0.3325, 0.0139], ["Si", 0.1667, 0.6659, 0.0563], ["Si", 0.3342, 0.9998, 0.0566], ["Si", 0.1666, 0.1666, 0.0563], ["Si", 0.3337, 0.5, 0.0558], ["Si", 0.499, 0.8332, 0.0556], ["Si", 0.4995, 0.3326, 0.0556], ["Si", 0.6658, 0.6665, 0.0559], ["Si", 0.8328, 0.9993, 0.0565], ["Si", 0.6673, 0.1675, 0.0562], ["Si", 0.8342, 0.501, 0.0559], ["Si", 0.0008, 0.8329, 0.056], ["Si", 0.0005, 0.3334, 0.0562], ["C", 0.1667, 0.5, 0.0702], ["C", 0.3333, 0.8333, 0.0702], ["C", 0.1667, 1.0, 0.0702], ["C", 0.3333, 0.3333, 0.0702], ["C", 0.5, 0.6667, 0.0702], ["C", 0.5, 0.1667, 0.0702], ["C", 0.6667, 0.5, 0.0702], ["C", 0.8333, 0.8333, 0.0702], ["C", 0.6667, 1.0, 0.0702], ["C", 0.8333, 0.3333, 0.0702], ["C", 0.0, 0.6667, 0.0702], ["C", 0.0, 0.1667, 0.0702], ["Si", 0.1667, 0.5, 0.1125], ["Si", 0.3333, 0.8333, 0.1125], ["Si", 0.1667, 1.0, 0.1125], ["Si", 0.3333, 0.3333, 0.1125], ["Si", 0.5, 0.6667, 0.1125], ["Si", 0.5, 0.1667, 0.1125], ["Si", 0.6667, 0.5, 0.1125], ["Si", 0.8333, 0.8333, 0.1125], ["Si", 0.6667, 1.0, 0.1125], ["Si", 0.8333, 0.3333, 0.1125], ["Si", 0.0, 0.6667, 0.1125], ["Si", 0.0, 0.1667, 0.1125], ["C", 0.1667, 0.6667, 0.1266], ["C", 0.3333, 0.0, 0.1266], ["C", 0.1667, 0.1667, 0.1266], ["C", 0.3333, 0.5, 0.1266], ["C", 0.5, 0.8333, 0.1266], ["C", 0.5, 0.3333, 0.1266], ["C", 0.6667, 0.6667, 0.1266], ["C", 0.8333, 0.0, 0.1266], ["C", 0.6667, 0.1667, 0.1266], ["C", 0.8333, 0.5, 0.1266], ["C", 0.0, 0.8333, 0.1266], ["C", 0.0, 0.3333, 0.1266], ["Si", 0.1667, 0.6667, 0.1688], ["Si", 0.3333, 0.0, 0.1688], ["Si", 0.1667, 0.1667, 0.1688], ["Si", 0.3333, 0.5, 0.1688], ["Si", 0.5, 0.8333, 0.1688], ["Si", 0.5, 0.3333, 0.1688], ["Si", 0.6667, 0.6667, 0.1688], ["Si", 0.8333, 0.0, 0.1688], ["Si", 0.6667, 0.1667, 0.1688], ["Si", 0.8333, 0.5, 0.1688], ["Si", 0.0, 0.8333, 0.1688], ["Si", 0.0, 0.3333, 0.1688], ["C", 1.0, 0.5, 0.1827], ["C", 0.1667, 0.8333, 0.1827], ["C", 0.0, 0.0, 0.1827], ["C", 0.1667, 0.3333, 0.1827], ["C", 0.3333, 0.6667, 0.1827], ["C", 0.3333, 0.1667, 0.1827], ["C", 0.5, 0.5, 0.1827], ["C", 0.6667, 0.8333, 0.1827], ["C", 0.5, 1.0, 0.1827], ["C", 0.6667, 0.3333, 0.1827], ["C", 0.8333, 0.6667, 0.1827], ["C", 0.8333, 0.1667, 0.1827], ["Si", 1.0, 0.5, 0.225], ["Si", 0.1667, 0.8333, 0.225], ["Si", 0.0, 0.0, 0.225], ["Si", 0.1667, 0.3333, 0.225], ["Si", 0.3333, 0.6667, 0.225], ["Si", 0.3333, 0.1667, 0.225], ["Si", 0.5, 0.5, 0.225], ["Si", 0.6667, 0.8333, 0.225], ["Si", 0.5, 1.0, 0.225], ["Si", 0.6667, 0.3333, 0.225], ["Si", 0.8333, 0.6667, 0.225], ["Si", 0.8333, 0.1667, 0.225], ["C", 0.1667, 0.6667, 0.2391], ["C", 0.3333, 0.0, 0.2391], ["C", 0.1667, 0.1667, 0.2391], ["C", 0.3333, 0.5, 0.2391], ["C", 0.5, 0.8333, 0.2391], ["C", 0.5, 0.3333, 0.2391], ["C", 0.6667, 0.6667, 0.2391], ["C", 0.8333, 0.0, 0.2391], ["C", 0.6667, 0.1667, 0.2391], ["C", 0.8333, 0.5, 0.2391], ["C", 0.0, 0.8333, 0.2391], ["C", 0.0, 0.3333, 0.2391], ["H", 0.1667, 0.6667, 0.263], ["H", 0.3333, 0.0, 0.263], ["H", 0.1667, 0.1667, 0.263], ["H", 0.3333, 0.5, 0.263], ["H", 0.5, 0.8333, 0.263], ["H", 0.5, 0.3333, 0.263], ["H", 0.6667, 0.6667, 0.263], ["H", 0.8333, 0.0, 0.263], ["H", 0.6667, 0.1667, 0.263], ["H", 0.8333, 0.5, 0.263], ["H", 0.0, 0.8333, 0.263], ["H", 0.0, 0.3333, 0.263], ["O", 0.9899, 0.9919, 0.9646], ["O", 0.3453, 0.8874, 0.8879], ["Lu", 0.1394, 0.7123, 0.7401], ["O", 0.3059, 0.1443, 0.7093], ["O", 0.4265, 0.6307, 0.7962], ["O", 0.2894, 0.4028, 0.9023], ["Lu", 0.7433, 0.0046, 0.7368], ["O", 0.0076, 0.4924, 0.9626], ["Lu", 0.1106, 0.927, 0.9372], ["O", 0.1523, 0.813, 0.6489], ["O", 0.5642, 0.9996, 0.7119], ["O", 0.4642, 0.7002, 0.9124], ["O", 0.5839, 0.8009, 0.8526], ["Lu", 0.4545, 0.0912, 0.7345], ["O", 0.1394, 0.3075, 0.7805], ["O", 0.8173, 0.9064, 0.7041], ["O", 0.5073, 0.0099, 0.6504], ["Lu", 0.1698, 0.9806, 0.6749], ["O", 0.8534, 0.2044, 0.7125], ["O", 0.9551, 0.2729, 0.9119], ["O", 0.3167, 0.6533, 0.9622], ["O", 0.8245, 0.8561, 0.9064], ["O", 0.6861, 0.3528, 0.963], ["Lu", 0.0053, 0.3547, 0.7453], ["Lu", 0.5554, 0.9801, 0.8671], ["O", 0.5933, 0.2311, 0.767], ["O", 0.4899, 0.648, 0.7008], ["O", 0.9467, 0.4081, 0.8172], ["O", 0.2847, 0.7152, 0.708], ["O", 0.8872, 0.6493, 0.8569], ["Lu", 0.9063, 0.0619, 0.9284], ["O", 0.6447, 0.0152, 0.91], ["Lu", 0.6383, 0.6895, 0.9328], ["Lu", 0.1285, 0.7234, 0.8719], ["Lu", 0.933, 0.3178, 0.866], ["O", 0.3078, 0.1292, 0.964], ["O", 0.0038, 0.5074, 0.7124], ["Lu", 0.1898, 0.5014, 0.8085], ["O", 0.0153, 0.9993, 0.6491], ["Ca", 0.9783, 0.1448, 0.6795], ["Lu", 0.6914, 0.1853, 0.6791], ["O", 0.1669, 0.7475, 0.8229], ["O", 0.2951, 0.4213, 0.8386], ["O", 0.8905, 0.6271, 0.7608], ["Lu", 0.2187, 0.2243, 0.7444], ["Lu", 0.1565, 0.4716, 0.9284], ["Lu", 0.4203, 0.6127, 0.7466], ["Lu", 0.3227, 0.2988, 0.9382], ["O", 0.1612, 0.3345, 0.6503], ["Lu", 0.3044, 0.9573, 0.8067], ["O", 0.9775, 0.1636, 0.8472], ["O", 0.0046, 0.5003, 0.6498], ["O", 0.6459, 0.8386, 0.6481], ["Ca", 0.9192, 0.6083, 0.8092], ["O", 0.1723, 0.33, 0.9628], ["O", 0.0124, 0.0279, 0.7546], ["O", 0.2011, 0.8329, 0.9645], ["O", 0.6608, 0.8444, 0.9631], ["Lu", 0.8854, 0.8084, 0.7382], ["O", 0.1423, 0.1078, 0.9115], ["O", 0.603, 0.2904, 0.7085], ["O", 0.8122, 0.1199, 0.7803], ["O", 0.4978, 0.493, 0.9614], ["O", 0.8381, 0.1577, 0.9647], ["Lu", 0.4234, 0.8513, 0.9339], ["O", 0.1832, 0.565, 0.7629], ["Lu", 0.7082, 0.2273, 0.8067], ["O", 0.8331, 0.1693, 0.6484], ["O", 0.6071, 0.5673, 0.8797], ["Lu", 0.6105, 0.8378, 0.8042], ["Lu", 0.6838, 0.7058, 0.6775], ["O", 0.7512, 0.5948, 0.7079], ["Lu", 0.4764, 0.3296, 0.6763], ["O", 0.3322, 0.162, 0.6482], ["Ca", 0.1902, 0.2119, 0.8654], ["Lu", 0.4632, 0.8199, 0.6785], ["Lu", 0.4117, 0.582, 0.8725], ["Lu", 0.6686, 0.4441, 0.7454], ["O", 0.45, 0.4184, 0.7528], ["O", 0.0361, 0.7299, 0.9128], ["O", 0.6556, 0.3317, 0.6497], ["Lu", 0.7012, 0.4432, 0.8643], ["O", 0.8292, 0.6726, 0.6476], ["O", 0.699, 0.2147, 0.8555], ["O", 0.2847, 0.9239, 0.7608], ["O", 0.3213, 0.6592, 0.6477], ["O", 0.6587, 0.4139, 0.8166], ["Ca", 0.425, 0.379, 0.8054], ["Lu", 0.9883, 0.0885, 0.8025], ["O", 0.8215, 0.679, 0.9627], ["O", 0.1587, 0.3418, 0.7159], ["Lu", 0.175, 0.5054, 0.6804], ["O", 0.8246, 0.8675, 0.816], ["O", 0.2367, 0.1146, 0.8161], ["Lu", 0.8804, 0.5518, 0.9375], ["O", 0.7762, 0.3945, 0.9039], ["O", 0.0492, 0.8125, 0.7082], ["O", 0.5224, 0.0317, 0.9636], ["Lu", 0.9378, 0.617, 0.6802], ["O", 0.5138, 0.5073, 0.6491], ["Lu", 0.7811, 0.7824, 0.8622], ["O", 0.5229, 0.9916, 0.8157], ["O", 0.1371, 0.535, 0.8793], ["O", 0.6431, 0.7925, 0.757], ["Lu", 0.7153, 0.2062, 0.9349]]}, "definitions": "The barrier for holes is the channel's valence edge less the insulator's, and that for electrons is the insulator's conduction edge less the channel's. By our own rule, the glass's valence edge passes over one filled level for every 20 anions, which in oxides usually puts it 0.2 to 0.7 eV under the highest, and with nitrogen can put it further. Its conduction edge passes over up to as many empty levels that are spread over fewer than ten atoms.", "run_times": ["r²SCAN and HSE06 on the channel's crystal (8 atoms): 8 s on 16 vCPUs (Intel Xeon).", "melt, quench and vibrations of the glass with PET-MAD, 6 runs (98 atoms): 849 to 3,425 s each on 4 vCPUs (AMD EPYC, Intel Xeon).", "r²SCAN relaxation of the glass in the DFT code, 6 runs (98 atoms): 200 to 2,115 s each on 16 vCPUs (AMD EPYC, Intel Xeon).", "levels of the glass in the DFT code, once with HSE06 and twice with dielectric-dependent PBE0, 6 runs (98 atoms): 679 to 1,018 s each on 16 vCPUs (AMD EPYC, Intel Xeon).", "melt and quench of the insulator on the channel with PET-MAD, 10 runs (273 atoms): 646 to 12,651 s each on 16 vCPUs (AMD EPYC, Intel Xeon).", "r²SCAN relaxation of the stack in the DFT code, 10 runs (369 atoms): 258 to 908 s each on 16 vCPUs (AMD EPYC, Intel Xeon)."]}